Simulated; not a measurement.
{"formula": "Mg4Ta2O9", "space_group": "P-3c1", "property": "pair of antisites", "of": {"defect": "Mg and Ta on each other's sites", "charge": 0}, "method": {"name": "r²SCAN supercell, relaxed in a fixed cell", "program": "dft", "known_error": "It wasn't checked against measurement; in seven tests a larger cell changed it by up to 0.34 eV, and may change it by more where the two atoms aren't neighbours or leave their sites."}, "notes": ["Two nearby atoms of unlike elements, from among Mg and Ta, were exchanged in a supercell of 120 atoms that repeats every 10.3 Å, and all atoms were relaxed in the fixed cell.", "Only the neutral defect was calculated, though in a crystal with a gap a charged one may cost less.", "An element's sites are numbered in the order in which the structure lists them.", "The values leave out spin–orbit coupling.", "The remaining notes are on the crystal's structure and ground state.", "In a wide-gap oxide of Ti, V, Nb, Ta, Mo or W, the gap in r²SCAN is typically 0 to 15% below the measured edge of absorption, by our tests."], "values": {"energy_to_exchange_two_nearby_atoms_eV": 2.09}, "structure": {"cell": {"a": 5.155, "c": 14.029}, "sites": [["Mg", "4d", "1/3", "2/3", 0.0162], ["Mg", "4d", "1/3", "2/3", 0.3094], ["Ta", "4c", 0, 0, 0.1427], ["O", "6f", 0.2885, 0, 0.25], ["O", "12g", 0.0287, 0.3467, 0.9153]], "relaxed_in": "r²SCAN", "starting_structure": "a measured one from the Crystallography Open Database"}, "ground_state": {"method": "r²SCAN", "program": "dft", "energy_above_hull_meV_per_atom": 0, "magnetic_order": "none"}, "notes_on_the_results": {"notes": ["The cheapest pair is Mg2–Ta (3.05 Å), whose exchange takes 2.09 eV.", "The mean distance to the atoms that were nearest to each site goes from 2.11 to 2.01 Å with Ta on Mg2's site and from 2.01 to 2.15 Å with Mg on Ta's site.", "The crystal's gap in r²SCAN is 4.85 eV, and the swap leaves 8.0 electrons in it, about 0.6 eV above the valence band (from 0.4 to 0.9 eV in this cell). Further filled levels lie up to about 0.3 eV above the valence band.", "A learned potential (PET-OMat) gave DFT its first guesses, and found no other low minimum by pushing the atoms around this pair, leaving aside any in which it goes back. Also relaxed: Mg1–Ta (3.47 Å), 0.94 eV higher. A further pair was relaxed only with that potential, which puts Mg1–Ta (3.72 Å) higher, though it can misrank them."]}, "run_times": {"this_property": ["The learned potential PET-OMat, relaxations of a supercell with an antisite pair (120 atoms, 3 defect positions): 97 s on 16 vCPUs (AMD EPYC).", "r²SCAN relaxation in a fixed cell, 3 runs (120 atoms, 9 k-points): from 4.1 min (6 steps) to 7.2 min (4 steps) on 16 vCPUs, summing to 18 min.", "r²SCAN single point, 5 runs (120 atoms): from 2.1 min (18 k-points) to 7.6 min (9 k-points, spin-polarised) on 16 vCPUs, summing to 23 min.", "r²SCAN single point (30 atoms, 72 k-points): 8 s on 4 vCPUs (AMD EPYC).", "Together these used 12 vCPU-hours.", "Its runs, timed or not, include those on the perfect crystal."]}}